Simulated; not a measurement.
{"formula": "Au2InGa", "space_group": "C2/m", "property": "orbital make-up of the electronic states", "method": {"name": "r²SCAN, with Löwdin's projections of the states", "program": "our DFT code", "known_error": "In our tests on 61 crystals, our DFT code and VASP agreed within 0.05 eV on a centre and 1 point on a share nine times in ten, but another choice of orbitals often changes a share by 10 to 60% of itself, and typically moves a centre by 0.1 eV, or by 0.3 for an early metal's d and 0.7 for a metal's p."}, "notes": ["Our DFT code projects the states on free atoms' orbitals, made orthogonal by Löwdin's method, and our own script averages over energy, so counts and shares are approximate.", "A shell's centre is the mean energy of the middle 80% of its filled states, over all its element's atoms, and its marks are the means around their 10% and 90% points. Its count includes its share of the bonds, so a formally empty shell has one too.", "Energies are from the Fermi level, and states are counted down to −12 eV, or −17 for In 5s, In 5p, Ga 4s and Ga 4p. A shell may have gaps between its marks, so its centre is a mean and needn't be a level. Weight in a distant band can pull a mark far out, and the centre too.", "Densities of states are of both spins, and are converged to about 5%, except beside narrow peaks and in dips. Those at the Fermi level are averaged over about 0.1 eV, so beside a steep edge they take in its tail.", "The rest of the states lies in shells that aren't named, such as most elements' outer s, or in no orbital, as between the atoms. Most metals' empty p shells aren't projected on, so their neighbours' counts and shares take in part of that weight.", "These states are calculated without spin–orbit coupling, which would split Au 5d and In 5p."], "values": {"filled_shells": {"Au 5d": {"electrons_per_atom": 9.6, "centre_eV": -4.84, "lower_mark_eV": -5.9, "upper_mark_eV": -3.8}, "In 5s": {"electrons_per_atom": 1.4, "centre_eV": -5.09, "lower_mark_eV": -8.0, "upper_mark_eV": -0.9}, "In 5p": {"electrons_per_atom": 1.8, "centre_eV": -3.74, "lower_mark_eV": -7.5, "upper_mark_eV": -0.6}, "Ga 4s": {"electrons_per_atom": 1.5, "centre_eV": -6.0, "lower_mark_eV": -9.0, "upper_mark_eV": -0.9}, "Ga 4p": {"electrons_per_atom": 2.0, "centre_eV": -4.05, "lower_mark_eV": -7.3, "upper_mark_eV": -0.6}}, "states_at_the_fermi_level_per_eV_per_atom": 0.32, "mean_states_per_eV_per_atom_in_ranges_from_the_fermi_level": {"−1.5 to 0 eV": 0.32, "−0.3 to 0 eV": 0.32, "0 to 0.3 eV": 0.32, "0 to 1.5 eV": 0.39}, "shares_at_the_fermi_level_percent": {"Ga 4p": 28, "In 5p": 25, "Au 5d": 12, "In 5s": 11, "Ga 4s": 10, "the rest": 15}, "states_at_the_fermi_level_per_eV_per_atom_of_its_element": {"Au 5d": 0.076, "In 5s": 0.14, "In 5p": 0.32, "Ga 4s": 0.13, "Ga 4p": 0.36}}, "structure": {"cell": {"a": 6.782, "b": 3.869, "c": 6.725, "beta": 108.99}, "sites": [["Au", "4i", 0.2411, 0, 0.7224], ["In", "2a", 0, 0, 0], ["Ga", "2d", 0, 0.5, 0.5]], "relaxed_in": "r²SCAN", "starting_structure": "a calculated one from the Alexandria database"}, "ground_state": {"method": "r²SCAN", "program": "our DFT code", "energy_above_hull_meV_per_atom": 75, "magnetic_order": "none"}, "notes_on_the_results": {"notes": ["Within 1.5 eV of the Fermi level the density of states, per eV and atom and averaged over about 0.1 eV, is highest (0.45) at +1.00 eV. Within 1.5 eV of the Fermi level it is lowest (0.30) at −1.15 eV.", "The remaining notes are on the crystal's structure and ground state.", "The crystal's structure is within 0.1 Å of space group R-3m.", "Another structure of this formula, one from Alexandria in space group P2_1/m, lies 58 meV per atom below the crystal."]}, "run_times": {"this_property": ["Our DFT code, r²SCAN single point with density of states (4 atoms, 726 k-points, 4,400-point k-mesh for the density of states): 20 s on 16 vCPUs (Intel Xeon)."]}}